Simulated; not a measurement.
{"formula": "La2MnZnN", "space_group": "P4/mmm", "property": "magnetic moments under pressure", "method": {"name": "r²SCAN, from cells of slightly less and more volume with the shape and atoms relaxed, at 0 K", "program": "dft", "known_error": "In our tests of r²SCAN on three strongly magnetic metals, the net moment's fall with pressure was within 12% of the measured one in two of them, but three times too small in YFe₂, and in 29 crystals whose d ln m/d ln V was 1 or more, another meta-GGA found no magnetic order in half, and typically differed by a factor of two in the rest."}, "notes": ["The remaining notes are on the crystal's structure and ground state.", "r²SCAN can give a metal moments that are too large, or that the real one lacks, and can choose the wrong order."], "structure": {"cell": {"a": 5.284, "c": 3.812}, "sites": [["La", "2e", 0, 0.5, 0.5], ["Mn", "1a", 0, 0, 0], ["Zn", "1c", 0.5, 0.5, 0], ["N", "1b", 0, 0, 0.5]], "relaxed_in": "r²SCAN", "starting_structure": "a calculated one from the Alexandria database"}, "values": {"log_moment_slope_with_log_volume": 0.51, "hydrostatic_bulk_modulus_GPa": 78.8}, "ground_state": {"method": "r²SCAN", "program": "dft", "energy_above_hull_meV_per_atom": 2, "magnetic_order": "antiferromagnetic"}, "notes_on_the_results": {"notes": ["With 2% less and more volume (steps of 0.02 in ln V), and the shape and atoms relaxed, in the same magnetic order, the pressure changes by +1.64 and −1.51 GPa, which is a bulk modulus of 78.8 GPa. Each 1% of volume changes a by 0.38% and c by 0.25%.", "The integral of the spin density's size, which is 0.84 μB per atom, changes by −1.03% when squeezed and by +1.00% when stretched, so d ln m/d ln V is 0.51."]}, "run_times": {"this_property": ["r²SCAN relaxation in a fixed cell, 5 runs (10 atoms, 400 k-points, spin-polarised, 1 step): 11 to 16 s each on 16 vCPUs, summing to 67 s."]}}